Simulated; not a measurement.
{"formula": "Y3MgGa", "space_group": "Cmcm", "property": "Bader charges", "method": {"name": "r²SCAN, with Bader's analysis of the density", "program": "our DFT code", "known_error": "In our tests on over 100 crystals, our DFT code's and VASP's mean charges of an element differed by 0.01 e in the median, and by about 0.3 e at most, in perchlorates, where our DFT code's match a calculation with all the electrons."}, "notes": ["Sites are numbered by element in the order of the structure's list, and are given only where an element's atoms differ by 0.05 e or more.", "A Bader charge is not an oxidation state: in a salt it's usually smaller, and in an alloy it also counts how the atoms share the space.", "Our own script averages the atoms' charges, and gives any maximum of the density on a bond between two like atoms of a non-metal or metalloid to those atoms."], "caution": "Some of these results are doubtful; see the notes after them.", "values": {"mean_charges_e": null}, "structure": {"cell": {"a": 5.146, "b": 19.874, "c": 5.179}, "sites": [["Y", "4c", 0, 0.0631, 0.25], ["Y", "4c", 0, 0.2496, 0.25], ["Y", "4c", 0, 0.4354, 0.25], ["Mg", "4c", 0, 0.843, 0.25], ["Ga", "4c", 0, 0.6603, 0.25]], "relaxed_in": "r²SCAN", "starting_structure": "a calculated one from the Alexandria database"}, "ground_state": {"method": "r²SCAN", "program": "our DFT code", "energy_above_hull_meV_per_atom": 64, "magnetic_order": "antiferromagnetic"}, "notes_on_the_results": {"notes": ["A run for this analysis departs from the ground state's: a moment differs by 0.32 μB. So one of the two isn't converged, or they are in different states. For that reason its figures, which follow, don't count as the crystal's values.", "Bader charges, in e, as each element's mean: Y +0.97, Mg −0.33 and Ga −2.35.", "The density has maxima away from the nuclei, whose 0.25 electrons per formula unit belong to no atom.", "Where an element's atoms differ, their charges by site are: Y1 +0.93, Y2 +1.25 and Y3 +0.74.", "The atoms' regions have mean volumes, in Å³, of: Y 22.9, Mg 23.1 and Ga 38.1.", "The remaining notes are on the crystal's structure and ground state.", "Only some starts reach its moments, and DFT often gives such a metal moments that the real one lacks, so this one's may not be real."]}, "run_times": {"this_property": ["Our DFT code, r²SCAN single point with Bader charges, 2 runs (20 atoms, 168 k-points, spin-polarised): 97 s to 1.7 min each on 16 vCPUs (AMD EPYC)."]}}